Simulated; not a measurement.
{"formula": "SiO2", "space_group": "P4_12_12", "property": "band gap's change with temperature", "method": {"name": "the non-adiabatic theory of Allen, Heine and Cardona, with r²SCAN's electrons and harmonic phonons from displaced atoms in a supercell", "program": "VASP 6.6.1, with our DFT code for the Born charges and the electronic permittivity; UPET 0.3.1 for the learned potentials; phonopy 4.13.0 to test the phonons; and our own scripts for the force constants, the longest polar waves and Fröhlich's estimate", "known_error": "In our tests on tetrahedral group IV, III–V and II–VI semiconductors, 12 slopes near 300 K were typically 12% off measurement, mostly too gentle, and 15 zero-point shifts 40% off (most against the values in Miglio et al., arXiv:2011.12765), mostly too large in size, but other crystals may err far more: in LiH the method missed nearly all of the gap's measured fall from 0 to 300 K."}, "notes": ["Each shift, and each change of the cell, is from the static crystal, whose atoms are at rest. A band edge's shift is positive upward in energy. The edges' wave vectors are the ground state's, and a real or warm crystal may order its valleys otherwise. Excitons, spin–orbit coupling and the phonons' anharmonicity are left out.", "The phonons were calculated in one supercell, of 48 atoms and with one wave vector for its electrons, and interpolated to a mesh of 16×16×12, with a correction for longer polar waves.", "A broadening of the levels by 20 meV leaves the polar phonons' part of the slope unsure by about 20%, and usually too steep.", "The interpolation has the atoms' dipoles but not their quadrupoles, which overstates the piezoelectric coupling to sound, and can steepen the gap's fall by a few hundredths of a meV/K.", "Fröhlich's binding, αħω, is what the field of the polar phonons alone would give a carrier at its band edge, and is only for comparison. Its mass is the square of the mean of √m over directions and over the edge's bands, a polar phonon's energy from the edge.", "The remaining notes are on the crystal's structure and ground state.", "A real form can lie above another if it is made at high pressure or temperature. DFT can also misrank two forms, as r²SCAN puts rutile above anatase, and hcp Co above bcc.", "The gap in r²SCAN is typically 20 to 30% too narrow, by our tests."], "caution": "Some of these results are doubtful; see the notes after them.", "structure": {"cell": {"a": 4.984, "c": 6.926}, "sites": [["Si", "4a", 0.1982, 0.1982, 0], ["O", "8b", 0.1081, 0.7616, 0.4309]], "relaxed_in": "r²SCAN", "starting_structure": "a measured one from the Crystallography Open Database"}, "values": {"slope_at_300_K_meV_per_K": null, "zero_point_shift_meV": null, "shift_at_300_K_meV": null, "change_from_0_to_300_K_meV": null, "band_gap_at_300_K_in_r²SCAN_eV": null, "by_vibrations_at_a_fixed_lattice": {"slope_at_300_K_meV_per_K": -0.82, "zero_point_shift_meV": -643, "shift_at_300_K_meV": -792}, "valence_edge_at_a_fixed_lattice": {"at": "Γ", "slope_at_300_K_meV_per_K": 0.42, "zero_point_shift_meV": 393, "shift_at_300_K_meV": 471}, "conduction_edge_at_a_fixed_lattice": {"at": "Γ", "slope_at_300_K_meV_per_K": -0.39, "zero_point_shift_meV": -250, "shift_at_300_K_meV": -321}, "frohlich_coupling": {"hole": 3.6, "electron": 1.7}, "frohlich_binding_meV": {"hole": 375, "electron": 178}, "frohlich_mass_m_e": {"hole": 2.4, "electron": 0.54}, "mean_electronic_permittivity": 2.2, "mean_static_permittivity": 3.9, "mean_polar_phonon_meV": 104, "mean_phonon_meV": 70, "rms_displacement_along_one_axis_pm": {"O": {"0 K": 6.3, "300 K": 12.8}, "Si": {"0 K": 4.4, "300 K": 9.0}}}, "measured": ["Measured: electronic permittivity 2.202 (along c).", "Measured: electronic permittivity 2.2 (along c).", "Measured: static permittivity 3.81 (cristobalite, ceramic, microwave frequency)."], "ground_state": {"method": "r²SCAN", "program": "our DFT code", "energy_above_hull_meV_per_atom": 7, "band_gap_eV": 6.34, "magnetic_order": "none"}, "notes_on_the_results": {"notes": ["The thermal expansion is left out, since in the learned potential PET-OMAD, which relaxes the structure in place of DFT, some modes change so steeply with strain that the approximation fails by 300 K, as it does near a soft mode or in a very anharmonic crystal.", "Taken at face value it gives a mean linear coefficient of 41.1 × 10⁻⁶/K.", "Without the expansion there are no totals, and the values at a fixed lattice aren't those of a real crystal.", "Halving that mesh moves the shifts at 0 and 300 K by 8 and 8 meV, and the slope by 0.01 meV/K.", "In VASP's runs for the vibrations, the gap between the wave vectors of the ground state's edges is 6.35 eV before any shift.", "The remaining notes are on the crystal's structure and ground state.", "The crystal lies 7 meV per atom above another structure of this formula, a measured one (COD 9005017) in space group P3_221."]}, "run_times": {"this_property": ["Our DFT code, r²SCAN single point (12 atoms, 64 k-points): 9 s on 4 vCPUs (AMD EPYC).", "Our DFT code, r²SCAN DFPT permittivity and Born charges with their ground state (12 atoms, 64 k-points, 64-point k-mesh for the density and further k-points of its own for the field's response): 3 s on 16 vCPUs (AMD EPYC).", "The learned potential PET-OMAD, relaxation, and quasi-harmonic phonons in supercells (12-atom unit cell): 93 s on 4 vCPUs (Intel Xeon)."]}}